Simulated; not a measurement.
{"material": "PbZr₀.₂₅Hf₀.₇₅O₃/LaSc₀.₂₅Lu₀.₇₅O₃ on BaSnO₃(001)", "family": "junctions of perovskite oxides", "design": {"substrate": "BaSnO3", "face": "001", "first": "PbZr0.25Hf0.75O3", "second": "LaSc0.25Lu0.75O3"}, "junction": "PbZr₀.₂₅Hf₀.₇₅O₃/LaSc₀.₂₅Lu₀.₇₅O₃ on BaSnO₃(001)", "structure": "perovskite", "substrate": "BaSnO₃", "face": "(001)", "method": {"program": "dft", "version": "0.2.0 for most permittivities and relaxations of superlattices", "settings": "PAW at 520 eV. Each layer is relaxed in r²SCAN as a strained bulk crystal. Its band edges are those of a dielectric-dependent hybrid, which is PBE0 with its share of exact exchange set once to the inverse of the layer's electronic permittivity in r²SCAN. r²SCAN adds the shifts from a finer k-mesh and from spin–orbit coupling. The potentials at the atoms of an r²SCAN superlattice line up the two layers, whose middles are held while the interfaces relax, and the barriers are the mean of its two interfaces'."}, "check_against_measurements": {"summary": "The barrier for holes was compared with five measured junctions (Schafranek et al., 2011; Treske et al., 2015; Baniecki et al., 2017; Kim et al., 2019; Hoffmann et al., 2026), which are too few for a verdict. Two of the five are photoemission values that their authors think 0.3 and 0.4 eV too small, and two more junctions were left out since laboratories disagree. Its mean error was 0.58 eV in a value, more than the measured values' mean size of 0.34 eV, and 0.43 eV in a change between two junctions, which beats predicting no change (0.73 eV) only through one of the five. Two barriers calculated as 1.1 eV were measured as 0.16 and 0.30 eV, and one calculated as −0.54 eV as 0.15 eV. HSE06, which hadn't been chosen beforehand, did better on the same five, with 0.37 eV in a value and 0.16 eV in a change. The barrier for electrons did worse than predicting no change, with a mean error of 1.2 eV on six junctions, whose values were derived from valence offsets and gaps, or from tunnelling fits that their authors call underestimates (Kim et al., 2017 and 2019; Cho et al., 2021). Alloys and the gaps are unchecked.", "properties": {"barrier for holes": {"bar": "missed, with too few cases, an error in a change of 0.43 eV, against a bar of 0.35 and 0.73 for predicting no change, and an error in a value of 0.58 eV, against a bar of 0.17", "least_change_taken_as_resolved": "0.75 eV"}}, "failed": {"barrier for electrons": "an error in a change of 0.83 eV, against a bar of 0.13 and 0.27 for predicting no change"}}, "warnings": "An alloy is one small ordered cell, the interfaces are undoped, and the atoms don't vibrate. Whether a layer could be grown, or would relax its strain, separate or take another structure, is untested. Each bulk layer keeps a centre of inversion, so a ferroelectric is calculated unpolarised. The superlattice's free planes can polarise. In five junctions with a titanate, barring their moves in the plane changed the r²SCAN line-up by up to 0.05 eV. Relaxed in the DFT code's r²SCAN, eleven alloys' lattice constants lay from 0.1% below to 0.8% above the interpolated ones, so an alloy's strains can be out by that much. Two B cations in equal amounts are in rock-salt order, whose gap may be far from a random alloy's. The layers share an AO plane at one interface and a BO₂ plane at the other, and the barriers are the mean of the two. Those planes leave no charge even where the cations' valences differ, so any electron gas is left out.", "definitions": "The barrier for electrons is the second layer's conduction edge less the first's, and that for holes is the first's valence edge less the second's. Of the four methods, the last is the result, and the only one that the check against measurements speaks of. The substrate only sets the lattice in the plane. Strain is positive under tension, against a lattice that in an alloy is interpolated linearly between calculated ones.", "barriers_from_the_first_layer_into_the_second_eV": {"r²SCAN": {"electrons": 1.514, "holes": -0.193}, "HSE06": {"electrons": 2.071, "holes": 0.379}, "dielectric-dependent hybrid": {"electrons": 2.195, "holes": 0.593}, "that hybrid with spin–orbit coupling": {"electrons": 2.559, "holes": 0.38}}, "calculated_alignment": "straddling (type I)", "layers": [{"material": "PbZr₀.₂₅Hf₀.₇₅O₃", "is_an_ordered_model_of_an_alloy": true, "strains_along_the_cell_vectors_in_the_plane_percent": [0.34, 0.34], "principal_strains_in_the_plane_percent": [0.34, 0.34], "strain_along_the_growth_percent": -0.4, "mean_bonds_A": {"Zr–O": 2.105, "Hf–O": 2.092}, "mean_B_O_B_angles_degrees": {"in the plane": 159.5, "across the plane": 158.2}, "electronic_permittivity_r2scan": 5.8, "share_of_exact_exchange": 0.172, "orbitals_of_the_edges_r2scan": {"valence": {"O 2p": 0.767, "Pb 6s": 0.223, "Pb 6p": 0.005}, "conduction": {"O 2s": 0.147, "O 2p": 0.061, "Zr 4d": 0.021, "Hf 5s": 0.007, "Hf 5d": 0.049, "Pb 6p": 0.704}}, "gap_eV": {"r²SCAN": 3.001, "HSE06": 3.571, "dielectric-dependent hybrid": 3.714, "that hybrid with spin–orbit coupling": 3.365}, "structure_before_relaxing_A": {"symbols": ["O", "O", "O", "O", "O", "O", "O", "O", "O", "O", "O", "O", "Zr", "Hf", "Hf", "Hf", "Pb", "Pb", "Pb", "Pb"], "cell": [[5.842, 0.0, 0.0], [0.0, 5.842, 0.0], [0.0, 0.0, 8.216077]], "positions": [[1.31445, 1.60655, -0.205416], [4.23545, 1.31445, 0.205416], [1.60655, 4.52755, -0.205416], [4.52755, 4.23545, 0.205416], [0.29208, 0.0, 2.054019], [2.62892, 2.921, 2.054019], [1.31445, 1.60655, 4.313454], [4.23545, 1.31445, 3.902623], [1.60655, 4.52755, 4.313454], [4.52755, 4.23545, 3.902623], [-0.29208, 0.0, 6.162058], [3.21308, 2.921, 6.162058], [0.0, 0.0, 0.0], [2.921, 2.921, 0.0], [0.0, 0.0, 4.108039], [2.921, 2.921, 4.108039], [2.921, 0.0, 2.054019], [0.0, 2.921, 2.054019], [2.921, 0.0, 6.162058], [0.0, 2.921, 6.162058]]}, "structure_after_relaxing_A": {"symbols": ["O", "O", "O", "O", "O", "O", "O", "O", "O", "O", "O", "O", "Zr", "Hf", "Hf", "Hf", "Pb", "Pb", "Pb", "Pb"], "cell": [[5.842, 0.0, 0.0], [-0.0, 5.842, 0.0], [-0.002251, -0.004947, 8.199899]], "positions": [[1.297689, 1.626992, 7.892495], [4.206828, 1.299409, 0.305296], [1.632921, 4.537643, 7.894603], [4.54206, 4.21006, 0.307404], [0.39644, 0.027128, 2.058105], [2.529044, 2.951006, 2.050788], [1.3214, 1.594419, 4.404997], [4.243602, 1.323059, 3.794229], [1.596146, 4.513994, 4.405671], [4.518349, 4.242633, 3.794902], [5.443308, -0.032076, 6.141794], [3.310705, 2.886047, 6.149111], [0.0, 0.0, 0.0], [2.921, 2.921, 0.0], [-0.001126, -0.002474, 4.09995], [2.919874, 2.918526, 4.09995], [2.974785, -0.050402, 2.054322], [-0.057963, 2.874368, 2.057077], [2.864964, 0.045455, 6.145577], [0.055712, 2.962684, 6.142822]]}}, {"material": "LaSc₀.₂₅Lu₀.₇₅O₃", "is_an_ordered_model_of_an_alloy": true, "strains_along_the_cell_vectors_in_the_plane_percent": [-0.46, -0.46], "principal_strains_in_the_plane_percent": [-0.46, -0.46], "strain_along_the_growth_percent": 0.52, "mean_bonds_A": {"Sc–O": 2.128, "Lu–O": 2.2}, "warning": "The spin–orbit shift of a valence edge with Lu 4f in it is r²SCAN's, and is too large. In LaLuO₃ the DFT code gives 0.21 eV in r²SCAN, and 0.04 eV in the hybrid itself.", "mean_B_O_B_angles_degrees": {"in the plane": 144.3, "across the plane": 142.3}, "electronic_permittivity_r2scan": 4.44, "share_of_exact_exchange": 0.225, "orbitals_of_the_edges_r2scan": {"valence": {"O 2p": 0.673, "Lu 5p": 0.008, "Lu 4f": 0.294, "La 5d": 0.016, "La 4f": 0.006}, "conduction": {"O 2p": 0.023, "Sc 3d": 0.287, "Lu 5d": 0.193, "La 5d": 0.104, "La 4f": 0.392}}, "gap_eV": {"r²SCAN": 4.322, "HSE06": 6.021, "dielectric-dependent hybrid": 6.502, "that hybrid with spin–orbit coupling": 6.304}, "structure_before_relaxing_A": {"symbols": ["O", "O", "O", "O", "O", "O", "O", "O", "O", "O", "O", "O", "Sc", "Lu", "Lu", "Lu", "La", "La", "La", "La"], "cell": [[5.842, 0.0, 0.0], [0.0, 5.842, 0.0], [0.0, 0.0, 8.323998]], "positions": [[1.31445, 1.60655, -0.208075], [4.23545, 1.31445, 0.208075], [1.60655, 4.52755, -0.208075], [4.52755, 4.23545, 0.208075], [0.292135, 0.0, 2.080999], [2.628865, 2.921, 2.080999], [1.31445, 1.60655, 4.370074], [4.23545, 1.31445, 3.953923], [1.60655, 4.52755, 4.370074], [4.52755, 4.23545, 3.953923], [-0.292135, 0.0, 6.242998], [3.213135, 2.921, 6.242998], [0.0, 0.0, 0.0], [2.921, 2.921, 0.0], [0.0, 0.0, 4.161999], [2.921, 2.921, 4.161999], [2.921, 0.0, 2.080999], [0.0, 2.921, 2.080999], [2.921, 0.0, 6.242998], [0.0, 2.921, 6.242998]]}, "structure_after_relaxing_A": {"symbols": ["O", "O", "O", "O", "O", "O", "O", "O", "O", "O", "O", "O", "Sc", "Lu", "Lu", "Lu", "La", "La", "La", "La"], "cell": [[5.842, 0.0, 0.0], [0.0, 5.842, 0.0], [0.019587, -0.024666, 8.34394]], "positions": [[1.167067, 1.690275, 7.861543], [4.145301, 1.151922, 0.488662], [1.716286, 4.665412, 7.855279], [4.69452, 4.127059, 0.482397], [0.664937, 0.242381, 2.036355], [2.253676, 3.172756, 2.081245], [1.1528, 1.766725, 4.709088], [4.072709, 1.126566, 3.627192], [1.788878, 4.690768, 4.716749], [4.708787, 4.050609, 3.634853], [5.19665, -0.267047, 6.307585], [3.607911, 2.644578, 6.262695], [0.0, -0.0, -0.0], [2.921, 2.921, 0.0], [0.009794, -0.012333, 4.17197], [2.930794, 2.908667, 4.17197], [3.002007, -0.254407, 2.050601], [-0.064671, 2.650957, 2.045212], [2.85958, 0.229741, 6.293339], [0.084258, 3.166378, 6.298728]]}}], "superlattice": {"thicknesses_A": {"LaSc₀.₂₅Lu₀.₇₅O₃": 22.9, "PbZr₀.₂₅Hf₀.₇₅O₃": 26.6}, "atoms_held": [1, 3, 6, 8, 11, 14, 17, 20, 23, 26, 29, 31, 34, 36, 39, 42, 45, 48, 51, 53, 56, 59, 63, 66, 70, 73, 76, 79, 82, 85, 89, 92, 95, 98, 102, 105, 108, 111, 115, 118], "structure_before_relaxing_A": {"symbols": ["O", "O", "O", "O", "O", "O", "O", "O", "O", "O", "O", "O", "O", "O", "O", "O", "O", "O", "O", "O", "O", "O", "O", "O", "O", "O", "O", "O", "O", "O", "O", "O", "O", "Sc", "Sc", "Sc", "Lu", "Lu", "Lu", "Lu", "Lu", "Lu", "Lu", "Lu", "La", "La", "La", "La", "La", "La", "La", "La", "La", "La", "La", "O", "O", "O", "O", "O", "O", "O", "O", "O", "O", "O", "O", "O", "O", "O", "O", "O", "O", "O", "O", "O", "O", "O", "O", "O", "O", "O", "O", "O", "O", "O", "O", "O", "O", "O", "O", "O", "O", "O", "Zr", "Zr", "Zr", "Hf", "Hf", "Hf", "Hf", "Hf", "Hf", "Hf", "Hf", "Hf", "Hf", "Pb", "Pb", "Pb", "Pb", "Pb", "Pb", "Pb", "Pb", "Pb", "Pb", "Pb", "Pb", "Pb"], "cell": [[5.842, 0.0, 0.0], [0.0, 5.842, 0.0], [0.046548, -0.083909, 49.595507]], "positions": [[1.194028, 1.631032, 49.11311], [1.167067, 1.690275, 7.861543], [1.186654, 1.665609, 16.205483], [4.164888, 1.127256, 8.832602], [4.184475, 1.10259, 17.176542], [1.743247, 4.606169, 49.106846], [1.716286, 4.665412, 7.855279], [1.735873, 4.640746, 16.199219], [4.714107, 4.102393, 8.826337], [4.733694, 4.077727, 17.170277], [0.664937, 0.242381, 2.036355], [0.684524, 0.217715, 10.380295], [0.704111, 0.193049, 18.724235], [2.253676, 3.172756, 2.081245], [2.273263, 3.14809, 10.425185], [2.29285, 3.123424, 18.769125], [1.1528, 1.766725, 4.709088], [1.172387, 1.742059, 13.053028], [1.191974, 1.717393, 21.396968], [4.072709, 1.126566, 3.627192], [4.092296, 1.1019, 11.971132], [4.111883, 1.077234, 20.315072], [1.788878, 4.690768, 4.716749], [1.808465, 4.666102, 13.060689], [1.828052, 4.641436, 21.404629], [4.708787, 4.050609, 3.634853], [4.728374, 4.025943, 11.978793], [4.747961, 4.001277, 20.322733], [5.19665, 5.574953, 6.307585], [5.216237, 5.550287, 14.651525], [3.607911, 2.644578, 6.262695], [3.627498, 2.619912, 14.606635], [3.647085, 2.595246, 22.950575], [-0.0, -0.0, -0.0], [0.019587, 5.817334, 8.34394], [0.039174, 5.792668, 16.68788], [2.940587, 2.896334, 8.34394], [2.960174, 2.871668, 16.68788], [0.009794, 5.829667, 4.17197], [0.029381, 5.805001, 12.51591], [0.048968, 5.780335, 20.85985], [2.930794, 2.908667, 4.17197], [2.950381, 2.884001, 12.51591], [2.969968, 2.859335, 20.85985], [3.002007, 5.587593, 2.050601], [3.021594, 5.562927, 10.394541], [3.041181, 5.538261, 18.738481], [5.777329, 2.650957, 2.045212], [5.796916, 2.626291, 10.389152], [5.816503, 2.601625, 18.733092], [2.85958, 0.229741, 6.293339], [2.879167, 0.205075, 14.637279], [0.084258, 3.166378, 6.298728], [0.103845, 3.141712, 14.642668], [0.123432, 3.117046, 22.986608], [1.353242, 1.562871, 24.688406], [1.350991, 1.557924, 32.888305], [1.34874, 1.552977, 41.088204], [4.26013, 1.230341, 25.301106], [4.257879, 1.225394, 33.501005], [4.255628, 1.220447, 41.700904], [4.206828, 1.299409, 0.305296], [1.688474, 4.473522, 24.690514], [1.686223, 4.468575, 32.890413], [1.683972, 4.463628, 41.090312], [4.595362, 4.140992, 25.303214], [4.593111, 4.136045, 33.503113], [4.59086, 4.131098, 41.703012], [4.54206, 4.21006, 0.307404], [0.449742, -0.04194, 27.053915], [0.447491, -0.046887, 35.253814], [0.44524, -0.051834, 43.453713], [2.582346, 2.881938, 27.046598], [2.580095, 2.876991, 35.246497], [2.577844, 2.872044, 43.446396], [1.374702, 1.525351, 29.400807], [1.372451, 1.520404, 37.600706], [1.3702, 1.515457, 45.800605], [4.296904, 1.253991, 28.790039], [4.294653, 1.249044, 36.989938], [4.292402, 1.244097, 45.189837], [1.649448, 4.444926, 29.401481], [1.647197, 4.439979, 37.60138], [1.644946, 4.435032, 45.801279], [4.571651, 4.173565, 28.790712], [4.5694, 4.168618, 36.990611], [4.567149, 4.163671, 45.19051], [5.498861, 5.745803, 22.937705], [5.49661, 5.740856, 31.137604], [5.494359, 5.735909, 39.337503], [5.492108, 5.730962, 47.537402], [3.364007, 2.816979, 31.144921], [3.361756, 2.812032, 39.34482], [3.359505, 2.807085, 47.544719], [0.053302, 5.772932, 24.99581], [0.051051, 5.767985, 33.195709], [0.0488, 5.763038, 41.395608], [2.974302, 2.851932, 24.99581], [2.972051, 2.846985, 33.195709], [2.9698, 2.842038, 41.395608], [2.921, 2.921, -0.0], [0.052176, 5.770458, 29.09576], [0.049925, 5.765511, 37.295659], [0.047674, 5.760564, 45.495558], [2.973176, 2.849458, 29.09576], [2.970925, 2.844511, 37.295659], [2.968674, 2.839564, 45.495558], [3.028087, 5.72253, 27.050132], [3.025836, 5.717583, 35.250031], [3.023585, 5.712636, 43.44993], [5.837339, 2.8053, 27.052887], [5.835088, 2.800353, 35.252786], [5.832837, 2.795406, 43.452685], [2.920517, -0.018666, 22.941488], [2.918266, -0.023613, 31.141387], [2.916015, -0.02856, 39.341286], [2.913764, -0.033507, 47.541185], [0.109014, 2.893616, 31.138632], [0.106763, 2.888669, 39.338531], [0.104512, 2.883722, 47.53843]]}, "structure_after_relaxing_A": {"symbols": ["O", "O", "O", "O", "O", "O", "O", "O", "O", "O", "O", "O", "O", "O", "O", "O", "O", "O", "O", "O", "O", "O", "O", "O", "O", "O", "O", "O", "O", "O", "O", "O", "O", "Sc", "Sc", "Sc", "Lu", "Lu", "Lu", "Lu", "Lu", "Lu", "Lu", "Lu", "La", "La", "La", "La", "La", "La", "La", "La", "La", "La", "La", "O", "O", "O", "O", "O", "O", "O", "O", "O", "O", "O", "O", "O", "O", "O", "O", "O", "O", "O", "O", "O", "O", "O", "O", "O", "O", "O", "O", "O", "O", "O", "O", "O", "O", "O", "O", "O", "O", "O", "Zr", "Zr", "Zr", "Hf", "Hf", "Hf", "Hf", "Hf", "Hf", "Hf", "Hf", "Hf", "Hf", "Pb", "Pb", "Pb", "Pb", "Pb", "Pb", "Pb", "Pb", "Pb", "Pb", "Pb", "Pb", "Pb"], "cell": [[5.842, 0.0, 0.0], [0.0, 5.842, 0.0], [0.046548, -0.083909, 49.595507]], "positions": [[1.271899, 1.678902, 49.426885], [1.167067, 1.690275, 7.861543], [1.184904, 1.662761, 16.194971], [4.164888, 1.127256, 8.832602], [4.174768, 1.092967, 17.159774], [1.812137, 4.598256, 49.427106], [1.716286, 4.665412, 7.855279], [1.733749, 4.637575, 16.198267], [4.714107, 4.102393, 8.826337], [4.723965, 4.080474, 17.180447], [0.606278, 0.220195, 2.068457], [0.684524, 0.217715, 10.380295], [0.695249, 0.185442, 18.705175], [2.338893, 3.12831, 2.047902], [2.273263, 3.14809, 10.425185], [2.299227, 3.1143, 18.763904], [1.145392, 1.786092, 4.685207], [1.172387, 1.742059, 13.053028], [1.020089, 1.851093, 21.233571], [4.060046, 1.121062, 3.634881], [4.092296, 1.1019, 11.971132], [4.105769, 1.096391, 20.256442], [1.807277, 4.70967, 4.67878], [1.808465, 4.666102, 13.060689], [1.775884, 4.612943, 21.298601], [4.737584, 4.029854, 3.663086], [4.728374, 4.025943, 11.978793], [4.705706, 4.014819, 20.378264], [5.195708, 5.57543, 6.313908], [5.216237, 5.550287, 14.651525], [3.605594, 2.643048, 6.261316], [3.627498, 2.619912, 14.606635], [3.540784, 2.930566, 23.008112], [0.037193, -0.050806, 0.040765], [0.019587, 5.817334, 8.34394], [0.031015, 5.796776, 16.681006], [2.940587, 2.896334, 8.34394], [2.958653, 2.861838, 16.685285], [-0.007111, 5.834824, 4.184745], [0.029381, 5.805001, 12.51591], [0.037873, 5.804066, 20.807658], [2.948332, 2.914984, 4.176738], [2.950381, 2.884001, 12.51591], [2.937097, 2.800681, 20.854237], [2.965246, 5.619753, 2.030891], [3.021594, 5.562927, 10.394541], [3.028429, 5.512149, 18.719314], [5.793595, 2.664264, 2.04057], [5.796916, 2.626291, 10.389152], [5.811247, 2.614144, 18.758569], [2.856957, 0.230287, 6.290142], [2.879167, 0.205075, 14.637279], [0.083052, 3.165432, 6.294248], [0.103845, 3.141712, 14.642668], [0.09239, 3.138135, 22.896726], [1.287094, 1.655429, 24.631741], [1.350991, 1.557924, 32.888305], [1.405849, 1.521964, 41.0805], [4.261153, 1.268037, 25.339115], [4.257879, 1.225394, 33.501005], [4.38836, 1.377307, 41.704479], [4.199403, 1.343254, 0.496748], [1.630863, 4.452124, 24.611832], [1.686223, 4.468575, 32.890413], [1.623058, 4.432064, 41.080557], [4.581208, 4.174647, 25.335072], [4.593111, 4.136045, 33.503113], [4.453706, 4.290686, 41.696662], [4.541373, 4.22135, 0.514987], [0.462462, -0.200629, 27.055401], [0.447491, -0.046887, 35.253814], [0.415914, 0.087285, 43.469417], [2.599386, 3.00887, 27.050991], [2.580095, 2.876991, 35.246497], [2.607451, 2.994514, 43.454628], [1.408351, 1.507521, 29.386571], [1.372451, 1.520404, 37.600706], [1.407839, 1.520382, 45.758732], [4.320706, 1.284026, 28.824726], [4.294653, 1.249044, 36.989938], [4.431114, 1.413546, 45.227683], [1.631235, 4.432986, 29.420496], [1.647197, 4.439979, 37.60138], [1.62507, 4.446346, 45.758506], [4.538647, 4.222537, 28.783995], [4.5694, 4.168618, 36.990611], [4.425941, 4.332691, 45.232638], [5.433398, 5.58059, 22.99967], [5.515256, 5.658226, 31.135555], [5.494359, 5.735909, 39.337503], [5.598139, 5.959951, 47.572631], [3.37239, 2.923098, 31.14656], [3.361756, 2.812032, 39.34482], [3.265485, 3.001399, 47.579861], [0.035035, 5.872902, 25.001724], [0.051051, 5.767985, 33.195709], [0.04244, 5.746459, 41.396734], [2.977619, 2.848832, 24.994223], [2.972051, 2.846985, 33.195709], [2.973046, 2.83262, 41.389959], [2.910251, 2.897288, 0.023555], [0.057918, 5.821274, 29.099597], [0.049925, 5.765511, 37.295659], [0.042723, 5.709675, 45.52522], [2.972842, 2.829503, 29.101876], [2.970925, 2.844511, 37.295659], [2.969447, 2.803113, 45.4954], [3.039633, 5.620771, 27.090659], [3.025836, 5.717583, 35.250031], [3.017186, 5.508419, 43.466785], [5.837104, 3.025731, 27.057912], [5.835088, 2.800353, 35.252786], [5.832471, 2.563793, 43.466636], [2.90951, -0.097787, 22.91143], [2.915202, -0.118986, 31.137046], [2.916015, -0.02856, 39.341286], [2.899788, -0.324573, 47.539652], [0.097772, 2.97581, 31.14793], [0.106763, 2.888669, 39.338531], [0.101781, 2.522042, 47.545023]]}}, "run_times": ["r²SCAN relaxation of a strained layer in the DFT code, 4 runs (20 atoms): 40 to 130 s each on 16 vCPUs (AMD EPYC).", "r²SCAN bands and permittivity of a strained layer in the DFT code, 2 runs (20 atoms): 128 to 142 s each on 16 vCPUs (AMD EPYC).", "r²SCAN, HSE06, dielectric-dependent hybrid and spin–orbit levels of a strained layer in the DFT code, 2 runs (20 atoms): 355 to 810 s each on 16 vCPUs (AMD EPYC, Intel Xeon).", "r²SCAN relaxation of the superlattice (120 atoms): 749 s on 16 vCPUs (Intel Xeon)."]}